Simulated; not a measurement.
{"fragment": "CH3CH2CH2CH", "formula": "C4H8", "face": "CoSi₂(111)", "about": "Part of a network of reactions for the thermal atomic layer deposition of CoSi2 on itself. The slab was cut from the crystal at rev-vdW-DF2's lattice (a = 5.349 Å), and is 10.7 Å thick, with its lowest 50% of atoms held and Si outermost. In rev-vdW-DF2 it had the lowest surface energy of 18 endings of 9 low-index faces that aren't polar, each in its smallest cell, at chemical potentials midway between those of the film's equilibria with its two neighbouring solids. In rev-vdW-DF2's tests of this slab with Cl, CO and an adatom, a finer k-mesh than the energies' moved an energy of adsorption by up to 0.02 eV (1.6%), a wider cell (where the site was the same) by 0.01 eV (1.2%), and more held layers by 0.09 eV (7.5%), where the percentages are of those energies' mean size.", "method": "Plane-wave PAW DFT. rev-vdW-DF2 made the structures and vibrations, from starts that learned potentials proposed, and r²SCAN+rVV10, optB88-vdW and RPBE are single points on those structures. optB88-vdW is close kin to rev-vdW-DF2, so their agreement shows little, and RPBE has no dispersion, so it binds large fragments too weakly. A star marks what is adsorbed. Each fragment is alone in its cell on a clean face, where a film that grows is crowded and rough. Energies are electronic, with no zero-point energy unless they say so. The slab is Co36Si72, with its lowest 54 atoms held, in a cell of 1.12 nm² by 30 Å, with a dipole correction. Its k-mesh is 2×2 shifted for structures and 3×3 shifted for energies, which are extrapolated from a Gaussian smearing of 0.2 eV. Each energy had a search for lower electronic states. rev-vdW-DF2's also tested for a magnet, and the other methods have spin only where it found one. Free molecules and solids were relaxed in rev-vdW-DF2 too, in cells and meshes of their own, and each method has one cutoff for them and the slab. Atoms count as bonded within 1.22 times the sum of their covalent radii plus 0.1 Å, and hollows of different stacking aren't told apart. Wavenumbers are with the slab held still, so by the reduced mass the stretch of a bond to one of its atoms is too low, by up to about half where that atom is much the lighter.", "search": "The learned potential PET-MAD relaxed 112 starts, which were made by docking it at random sites. It then tried 64 changes to the lowest. Another learned potential relaxed 144 more starts. DFT relaxed 5 of the proposed structures.", "known_errors": ["Against 9 binding energies of H, O and small molecules on Ru, Rh and Ir, derived from measurements, the mean absolute error was 0.33 eV (29% of the mean size) in rev-vdW-DF2, 0.49 (43%) in r²SCAN+rVV10, 0.33 (29%) in optB88-vdW and 0.29 (25%) in RPBE. In rev-vdW-DF2, all of them were too strong. RPBE's error is mostly that of NH₃ and two alkanes, which it binds too weakly or not at all. In rev-vdW-DF2, 7 differences between them of over 0.2 eV (0.61 on average) were 25% off, and 100% had the right sign. So rev-vdW-DF2 missed our pass mark (0.2 eV and 25%, with differences under 50% off and 85% right in sign). Trends between faces are barely tested. No measured case had a halogen, a precursor or a large ligand, or was on Mo or a compound.", "A random 75 early fragments were searched again, about three times as hard and from another seed. In rev-vdW-DF2 that found a state over 0.1 eV lower (3% of a mean formation energy) in 6 of them, by at most 0.8 eV. The larger ones among them had had about 50 to 65 starts on PET-MAD, where later ones have 112."], "first_starts_that_became_something_else_on_PET-MAD": {"CH3CH2CHCH2*": 3, "cyclo[CH(CH3)CH2CH2]*": 1, "CH3CH2CHCH* + H*": 1}, "formation_energy_eV": {"reaction": "4 CH4(g) → CH3CH2CH2CH* + 4 H2(g)", "rev-vdW-DF2": 2.47, "r²SCAN+rVV10": 2.69, "optB88-vdW": 2.46, "RPBE": 3.66, "range": "1.20 eV, 43% of their mean size (0.23 eV without RPBE)", "signs": "agree"}, "in_rev-vdW-DF2": {"bonded": "C to 1 Co and 1 Si", "bonds_to_the_slab_Å": {"C1–Si(s)": [1.85], "C1–Co(s)": [2.12]}, "own_bonds_Å": {"C1–C3": 1.51, "C3–C6": 1.53, "C6–C9": 1.53}, "bader_charge_e": -0.8, "bader_charges_e": {"C1": -0.86, "C3": 0.05, "C6": 0.05, "C9": 0.03}, "work_function_eV": {"clean": 5.15, "with_it": 4.79}, "d_band_centre_of_the_bonded_atoms_when_clean_eV": -1.26, "largest_move_of_a_slab_atom_Å": 0.14, "wavenumbers_cm-1": "38 50 111 136 196 223 254 350 399 631 720 834 848 871 1007 1027 1062 1070 1187 1225 1264 1285 1318 1364 1410 1431 1447 1453 2878 2896 2908 2930 2937 2943 2995 3010", "poses_and_their_eV_above_it_on_the_structures_mesh": [["C to 1 Co and 1 Si", 0.0], ["C to 1 Co and 1 Si", 0.02]], "structure_Å": "C1 0.00 0.00 1.33; H2 -0.52 0.91 1.68; C3 0.74 -0.69 2.45; H4 0.00 -0.96 3.24; H5 1.17 -1.65 2.10; C6 1.84 0.16 3.10; H7 2.53 0.51 2.31; H8 1.39 1.07 3.53; C9 2.63 -0.61 4.16; H10 3.41 0.02 4.61; H11 1.97 -0.96 4.96; H12 3.12 -1.49 3.71; Co(s) 0.94 0.30 -0.55; Si(s) -1.05 -0.86 0.07"}, "run_times": ["a search for a fragment's poses with the learned potential PET-MAD (120 atoms): 627 s on 16 vCPUs (AMD EPYC).", "relaxations with a learned potential, and not DFT (120 atoms): 23 s on one shared H100.", "rev-vdW-DF2 relaxation of a slab, 6 runs (108 to 120 atoms): 32 to 536 s each on 16 vCPUs (AMD EPYC).", "rev-vdW-DF2 single point on a slab, with a search for lower electronic states, 3 runs (108 to 120 atoms): 27 to 418 s each on 16 vCPUs (AMD EPYC).", "r²SCAN+rVV10 single point on a slab, with a search for lower electronic states, 2 runs (108 to 120 atoms): 159 to 218 s each on 16 vCPUs (AMD EPYC).", "optB88-vdW single point on a slab, with a search for lower electronic states, 2 runs (108 to 120 atoms): 43 to 63 s each on 16 vCPUs (AMD EPYC).", "RPBE single point on a slab, with a search for lower electronic states, 2 runs (108 to 120 atoms): 38 to 72 s each on 16 vCPUs (AMD EPYC, Intel Xeon).", "rev-vdW-DF2 force constants of an adsorbate by finite differences in the DFT code, 2 runs (120 atoms): 859 to 1,156 s each on 16 vCPUs (AMD EPYC)."]}